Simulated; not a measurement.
{"material": "amorphous Si₅₄Al₂₅B₁₄Ti₇ oxide", "family": "silicate glasses and oxynitrides", "design": {"base": "Si", "second": "B", "second_percent": 14, "third": "Al", "third_percent": 25, "fourth": "Ti", "fourth_percent": 7, "nitrogen": 0}, "nominal_atomic_percent": {"Al": 8.91, "B": 4.99, "O": 64.35, "Si": 19.25, "Ti": 2.5}, "method": "One cell of this glass, which learned potentials quenched from the melt and DFT then relaxed. One cell's values scatter about the glass's. Springs kept the hot anions from pairing. So fast a quench leaves more disorder than a real glass has, and the composition may really crystallise or unmix. VASP then calculated the cells in r²SCAN+rVV10 at one k-point, without spin. A cell counts as relaxed if no force is over 0.15 eV/Å. A learned potential proposes how the ions follow a strain or a field, and directions in which it slides are pinned. That can leave one cell's modulus a fifth too high. The moduli are Voigt's averages, an upper bound. Neighbours are counted within 1.32 times the cation's usual distance to its three nearest anions, and their means are over the cations. The mean bond length averages each kind of bond's median. The formation energy is from the elements' crystals and molecules, whose runs had their own cutoff and k-meshes, with no correction. The electrons' responses are plain r²SCAN's. The spectrum is of independent electrons on a finer mesh, with the empty bands raised by HSE06's shift. Tauc's line is fitted where α is 30,000 to 100,000 per cm, and no gap is given where it ends well below the cells' lowest transitions. The index is at 633 nm, from ε∞ in a finite field, with that spectrum's dispersion.", "check_against_measurements": {"summary": "Against measurements on dense films and bulk glasses of oxides and oxynitrides, this method's mean error, and its root-mean-square error in a change, were: density 1% low and 5% (45 cases); Young's modulus 18% low and 21% (29 cases); index 1% high and 3% (34 cases); dielectric constant κ 3% low and 37% (76 cases); Tauc gap 13% low and 23% (31 cases, and 1 with no value). Over amorphous materials of all sorts, they were 1% high and 2% for 50 bond lengths, and 1% high and 13% for 53 coordination numbers. No formation energy or thermal conductivity was compared.", "properties": {"density": {"bar": "met", "least_change_taken_as_resolved": "12%"}, "Young's modulus": {"bar": "missed, with an error in a change of 21% (23% among films), against a bar of 11% and 64% for predicting no change", "least_change_taken_as_resolved": "26%"}, "refractive index": {"bar": "missed, with an error in a change of 4.1% among films, against a bar of 3.5% and 19% for predicting no change", "least_change_taken_as_resolved": "7%"}, "dielectric constant κ": {"bar": "missed, with an error in a change of 37% (45% among films), against a bar of 15% and 90% for predicting no change", "least_change_taken_as_resolved": "57%"}, "Tauc gap": {"bar": "missed, with an error in a change of 23%, against a bar of 9% and 39% for predicting no change", "least_change_taken_as_resolved": "26%"}, "mean bond length": {"bar": "missed, with an error in a change of 2.7% among films, against a bar of 2% and 22% for predicting no change", "least_change_taken_as_resolved": "4%"}, "mean coordination number": {"bar": "missed, with an error in a change of 13% (15% among films), against a bar of 10% and 69% for predicting no change", "least_change_taken_as_resolved": "17%"}}}, "atoms_in_the_cell": {"Al": 9, "B": 5, "O": 65, "Si": 19, "Ti": 3}, "density_g_per_cm3": 2.46, "youngs_modulus_gpa": 72.345, "mean_coordination": 3.944, "mean_bond_length_angstrom": 1.647, "formation_energy_ev_per_atom": -2.969, "static_dielectric_constant": 5.084, "refractive_index": 1.573, "tauc_gap_ev": 4.798, "bulk_modulus_gpa": 45.004, "shear_modulus_gpa": 29.359, "electronic_dielectric_constant": 2.433, "hse06_gap_between_levels_at_gamma_ev": 4.405, "failures": [], "structure_from_the_learned_potential": {"cubic_cell_side_angstrom": 11.095, "positions_angstrom": {"Al": [[6.046, 6.121, 10.713], [5.924, 8.814, 3.496], [5.646, 1.66, 5.362], [4.091, 4.165, 9.362], [0.54, 0.357, 3.255], [10.395, 10.822, 0.479], [5.222, 6.163, 3.778], [8.777, 5.659, 0.788], [7.829, 6.463, 5.109]], "B": [[9.038, 10.81, 7.444], [0.918, 7.518, 4.102], [9.703, 7.565, 6.764], [7.438, 10.558, 5.582], [5.832, 3.558, 4.21]], "O": [[1.005, 5.536, 0.354], [8.525, 4.066, 10.611], [4.696, 7.356, 2.631], [4.16, 9.192, 9.388], [0.773, 6.193, 4.368], [8.541, 2.827, 3.257], [8.681, 10.246, 6.227], [6.794, 6.732, 9.269], [1.935, 10.125, 2.694], [2.308, 8.5, 7.653], [2.283, 4.043, 4.585], [10.873, 3.667, 3.961], [9.799, 6.634, 10.881], [6.041, 2.229, 3.606], [10.741, 4.784, 9.328], [7.541, 0.575, 2.258], [4.328, 6.026, 5.383], [1.49, 1.663, 3.807], [4.547, 5.312, 8.075], [9.056, 7.666, 5.554], [6.805, 0.566, 5.959], [5.719, 4.588, 3.392], [8.068, 10.731, 8.416], [7.13, 6.003, 0.913], [2.278, 7.903, 4.219], [6.497, 9.276, 1.921], [8.981, 7.178, 7.85], [10.528, 10.821, 4.462], [0.763, 9.857, 0.265], [5.756, 3.419, 5.541], [4.036, 1.181, 5.342], [3.11, 4.151, 10.806], [5.804, 4.264, 10.222], [4.508, 6.786, 11.084], [6.562, 7.219, 4.201], [1.813, 6.028, 6.929], [10.706, 0.638, 1.858], [1.633, 3.538, 1.982], [7.215, 1.98, 9.872], [3.477, 10.36, 0.564], [2.195, 10.349, 5.19], [9.028, 9.422, 2.651], [0.858, 7.05, 9.26], [6.76, 6.187, 6.673], [10.273, 0.245, 7.65], [3.333, 2.937, 8.429], [11.029, 8.341, 3.822], [8.635, 5.045, 4.645], [5.89, 10.825, 10.418], [6.843, 2.892, 1.206], [9.544, 5.021, 2.155], [2.174, 0.901, 7.203], [9.852, 0.681, 10.184], [7.21, 9.717, 4.549], [8.283, 4.727, 8.154], [3.502, 0.648, 9.52], [11.018, 7.873, 6.867], [1.009, 1.657, 9.25], [4.123, 10.266, 6.985], [2.512, 8.064, 1.217], [4.387, 9.541, 3.957], [8.536, 10.254, 0.352], [3.081, 5.62, 1.92], [9.702, 2.603, 8.5], [4.82, 7.801, 7.222]], "Si": [[9.357, 4.024, 9.127], [3.73, 7.006, 1.362], [7.826, 10.123, 1.84], [3.134, 0.173, 6.15], [7.016, 3.3, 10.768], [7.694, 6.226, 8.097], [2.811, 9.466, 3.998], [2.529, 1.585, 8.624], [4.282, 10.553, 10.264], [2.119, 9.619, 1.068], [3.854, 8.934, 7.833], [1.275, 3.207, 3.545], [10.581, 1.296, 8.882], [9.418, 4.195, 3.509], [7.315, 2.119, 2.543], [1.214, 7.332, 7.722], [2.213, 4.629, 0.94], [5.032, 6.244, 6.898], [0.064, 6.063, 10.27]], "Ti": [[2.299, 5.691, 5.206], [9.586, 9.376, 4.363], [7.621, 0.205, 10.052]]}}, "structure_relaxed_by_dft": {"cubic_cell_side_angstrom": 11.078, "positions_angstrom": {"Al": [[6.039, 6.117, 10.708], [5.905, 8.792, 3.484], [5.636, 1.664, 5.356], [4.097, 4.163, 9.353], [0.533, 0.348, 3.241], [10.364, 10.804, 0.469], [5.21, 6.153, 3.761], [8.771, 5.65, 0.795], [7.815, 6.452, 5.102]], "B": [[9.022, 10.776, 7.428], [0.903, 7.492, 4.081], [9.687, 7.565, 6.753], [7.424, 10.535, 5.563], [5.815, 3.556, 4.201]], "O": [[1.034, 5.529, 0.338], [8.522, 4.071, 10.595], [4.69, 7.357, 2.624], [4.171, 9.184, 9.377], [0.765, 6.162, 4.339], [8.526, 2.817, 3.257], [8.669, 10.213, 6.206], [6.782, 6.737, 9.268], [1.913, 10.101, 2.694], [2.31, 8.515, 7.643], [2.291, 4.031, 4.582], [10.858, 3.637, 3.974], [9.793, 6.63, 10.877], [6.03, 2.216, 3.606], [10.731, 4.793, 9.299], [7.534, 0.568, 2.251], [4.321, 6.019, 5.366], [1.501, 1.641, 3.798], [4.541, 5.305, 8.062], [9.038, 7.655, 5.54], [6.803, 0.571, 5.939], [5.702, 4.578, 3.371], [8.049, 10.685, 8.397], [7.122, 5.989, 0.925], [2.269, 7.876, 4.215], [6.474, 9.256, 1.911], [8.964, 7.183, 7.84], [10.5, 10.811, 4.453], [0.748, 9.835, 0.258], [5.748, 3.425, 5.536], [4.023, 1.193, 5.327], [3.138, 4.125, 10.812], [5.806, 4.265, 10.202], [4.493, 6.768, 11.067], [6.551, 7.204, 4.192], [1.81, 6.039, 6.916], [10.688, 0.643, 1.844], [1.628, 3.528, 1.988], [7.226, 1.976, 9.856], [3.465, 10.34, 0.577], [2.186, 10.324, 5.192], [9.012, 9.393, 2.639], [0.855, 7.067, 9.248], [6.747, 6.181, 6.66], [10.255, 0.235, 7.637], [3.325, 2.943, 8.42], [11.007, 8.327, 3.804], [8.629, 5.034, 4.65], [5.884, 10.819, 10.439], [6.834, 2.889, 1.205], [9.54, 5.003, 2.155], [2.171, 0.894, 7.202], [9.819, 0.685, 10.163], [7.189, 9.694, 4.529], [8.264, 4.729, 8.139], [3.496, 0.653, 9.521], [11.002, 7.884, 6.853], [1.002, 1.653, 9.244], [4.135, 10.264, 6.969], [2.495, 8.045, 1.22], [4.373, 9.522, 3.949], [8.521, 10.234, 0.344], [3.079, 5.61, 1.941], [9.686, 2.604, 8.475], [4.815, 7.792, 7.204]], "Si": [[9.348, 4.026, 9.104], [3.718, 6.996, 1.364], [7.807, 10.099, 1.832], [3.13, 0.177, 6.139], [7.016, 3.297, 10.75], [7.677, 6.232, 8.091], [2.797, 9.443, 3.995], [2.523, 1.588, 8.62], [4.282, 10.541, 10.263], [2.103, 9.601, 1.068], [3.861, 8.933, 7.821], [1.278, 3.189, 3.549], [10.559, 1.295, 8.862], [9.407, 4.179, 3.514], [7.3, 2.111, 2.54], [1.215, 7.349, 7.709], [2.222, 4.613, 0.949], [5.022, 6.234, 6.881], [0.075, 6.064, 10.253]], "Ti": [[2.29, 5.684, 5.197], [9.568, 9.36, 4.351], [7.61, 0.196, 10.026]]}}, "run_times": ["melt and quench on the learned potential PET-MAD-S 1.6 (with VASP's single points, to correct its pressure), 6 runs (98 to 101 atoms): 2,968 to 5,062 s each on 4 vCPUs (AMD EPYC, Intel Xeon).", "r²SCAN+rVV10 relaxation in VASP, 6 runs (98 to 101 atoms): 241 to 866 s each on 16 vCPUs (AMD EPYC, Intel Xeon).", "r²SCAN response to a field in VASP, 4 runs (98 to 101 atoms): 1,063 to 2,038 s each on 16 vCPUs (AMD EPYC, Intel Xeon).", "r²SCAN response to a field in VASP (again, by damped steps, as the Born charges had missed their sum rule), 4 runs (98 to 101 atoms): 1,653 to 2,384 s each on 16 vCPUs (AMD EPYC).", "r²SCAN+rVV10 force constants in VASP, 4 runs (98 to 101 atoms): 467 to 799 s each on 16 vCPUs (AMD EPYC).", "r²SCAN+rVV10 elastic constants in VASP, 6 runs (98 to 101 atoms): 798 to 1,429 s each on 16 vCPUs (AMD EPYC, Intel Xeon).", "HSE06 levels in VASP, 4 runs (98 to 101 atoms): 123 to 182 s each on 16 vCPUs (AMD EPYC, Intel Xeon).", "r²SCAN optical spectrum in VASP, 4 runs (98 to 101 atoms): 456 to 859 s each on 16 vCPUs (AMD EPYC)."]}